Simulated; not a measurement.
{"formula": "Ag2MgZr2F14", "space_group": "C2/m", "property": "electric field gradients and quadrupole couplings", "method": {"name": "r²SCAN", "program": "dft", "known_error": "In our tests on 74 crystals, none a known magnet or with a U, 83 quadrupole couplings lay typically 10% from the measured ones, but small ones can be far off, and in four salts with nearly degenerate d orbitals Fe's Mössbauer splittings were mostly 1.6 to 3 times too large."}, "notes": ["The gradients are for atoms at rest. Vzz is the tensor's principal value of largest size. A coupling is the size of eQVzz/h, for the isotope's tabulated quadrupole moment Q (Stone, IAEA, INDC(NDS)-0833, 2021). A site's number counts its element's sites in the structure's order.", "The gradients are those of the magnetic state, whose order, uneven filling of the orbitals or slight distortion can give a site a gradient or an asymmetry that the structure's symmetry forbids. Where it makes a site's atoms differ, the largest is given. An NQR line leaves out the hyperfine field of that order, which would split it.", "The remaining notes are on the crystal's structure and ground state.", "r²SCAN can choose the wrong magnetic order, or give one to a crystal that really has none."], "caution": "Some of these results are doubtful; see the notes after them.", "values": {"sites": {"Ag": {"Vzz_1e21_V_per_m2": -16.3, "asymmetry": 0.46}, "Mg": {"Vzz_1e21_V_per_m2": -0.42, "asymmetry": 0.12, "Vzz_axis": "at 42° to its shortest bond (to F)", "isotope": "25Mg", "quadrupole_coupling_size_MHz": 2.03, "highest_NQR_line_MHz": 0.608}, "Zr": {"Vzz_1e21_V_per_m2": -2.22, "asymmetry": 0.86, "isotope": "91Zr", "quadrupole_coupling_size_MHz": 9.44, "highest_NQR_line_MHz": 2.55}, "F1": {"Vzz_1e21_V_per_m2": 9.74, "asymmetry": 0.69}, "F2": {"Vzz_1e21_V_per_m2": 26.0, "asymmetry": 0.04}, "F3": {"Vzz_1e21_V_per_m2": 5.53, "asymmetry": 0.12}, "F4": {"Vzz_1e21_V_per_m2": 10.1, "asymmetry": 0.01}, "F5": {"Vzz_1e21_V_per_m2": 6.59, "asymmetry": 0.22}, "F6": {"Vzz_1e21_V_per_m2": 9.14, "asymmetry": 0.28}}}, "structure": {"cell": {"a": 8.971, "b": 6.626, "c": 9.157, "beta": 91.02}, "sites": [["Ag", "4i", 0.1921, 0, 0.3872], ["Mg", "2a", 0, 0, 0], ["Zr", "4i", 0.3899, 0, 0.7965], ["F", "2b", 0, 0.5, 0], ["F", "2c", 0, 0, 0.5], ["F", "4i", 0.1892, 0, 0.8889], ["F", "4i", 0.4026, 0, 0.2863], ["F", "8j", 0.0848, 0.2019, 0.1396], ["F", "8j", 0.1855, 0.3198, 0.3779]], "relaxed_in": "r²SCAN", "starting_structure": "a guess, made by putting other elements into another crystal's structure, and relaxing or resizing it with learned potentials"}, "ground_state": {"method": "r²SCAN", "program": "dft", "energy_above_hull_meV_per_atom": 3, "magnetic_order": "antiferromagnetic"}, "notes_on_the_results": {"notes": ["Where the asymmetry is near 1, Vzz's sign and axis say little.", "The remaining notes are on the crystal's structure and ground state.", "Without a U, the gap in r²SCAN of a compound with moments on an open d shell can be several times too narrow."]}, "run_times": {"this_property": ["r²SCAN single point with electric field gradients (38 atoms, 96 k-points, spin-polarised): 2.5 min on 16 vCPUs (AMD EPYC)."]}}